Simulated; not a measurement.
{"formula": "TlCuSe2", "space_group": "I-42d", "property": "relaxed structure and ground state", "method": {"name": "r²SCAN", "program": "dft", "spin_orbit_shift_from": {"band gap": "r²SCAN+SOC", "formation energy": "r²SCAN+SOC"}, "in_general": "The crystal is relaxed with density functional theory in a plane-wave PAW code, using r²SCAN, a meta-GGA functional, with spin. DFT starts from a learned potential's guess (PET-MAD or PET-OMat) where that lies near the starting structure, and from the starting structure too where the guess goes far. A few collinear magnetic orders are tried wherever a moment survives, and the relaxation keeps the starting symmetry unless such an order lowers it. All this is at 0 K, for perfectly ordered crystals, without zero-point energy, spin–orbit coupling, a Hubbard U or long-range dispersion forces."}, "values": {"volume_Å3_per_atom": 25.69, "density_g_per_cm3": 6.88, "formation_energy_eV_per_atom": -0.303, "cohesive_energy_eV_per_atom": 3.06, "band_gap_eV": 0.0, "formation_energy_with_spin_orbit_eV_per_atom": -0.296, "band_gap_with_spin_orbit_eV": 0.0, "magnetic_order": "none"}, "structure": {"cell": {"a": 5.891, "c": 11.845}, "sites": [["Tl", "4a", 0, 0, 0], ["Cu", "4b", 0, 0, 0.5], ["Se", "8d", 0.2961, 0.25, 0.125]], "relaxed_in": "r²SCAN", "starting_structure": "a measured one from the Crystallography Open Database", "before_relaxation": {"space_group": "I-42d", "cell": {"a": 5.844, "c": 11.623}, "sites": [["Tl", "4a", 0, 0, 0], ["Cu", "4b", 0, 0, 0.5], ["Se", "8d", 0.27, 0.25, 0.125]]}}, "measured": ["Measured at an unlisted temperature: a = 5.844 Å and c = 11.623 Å (Hahn et al., Zeitschrift für anorganische und allgemeine Chemie 271, 153, 1953; COD 1542209). The relaxed volume is 3.6% larger. In the measured cell, the relaxed fractional coordinates put every atom within 0.16 Å of its measured place. One Tl atom's 4 nearest Se in the measured crystal lie at a mean of 2.60 Å, and in the relaxed one the same atoms lie at a mean of 2.72 Å. One Cu atom's 4 nearest Se in the measured crystal lie at a mean of 2.46 Å, and in the relaxed one the same atoms lie at a mean of 2.41 Å. Either the calculation or the measurement may be at fault, since published coordinates are often much less sure than the cell."], "notes_on_the_results": {"notes": ["Relaxed TlCuSe₂: space group I-42d, 8 atoms in the primitive cell, 25.69 Å³ per atom, 6.88 g/cm³", "Neighbours: Tl has 4 Se at 2.72 Å [TlSe₄ tetrahedron, angles 107 to 114°]. Cu has 4 Se at 2.41 Å [CuSe₄ tetrahedron, angles 104 to 112°]. Se has 2 Cu at 2.41 Å (120° apart) and 2 Tl at 2.72 Å.", "DFT ends in this structure both from the starting structure and from a learned potential's guess.", "Formation energy: −0.303 eV per atom, from hcp Tl (space group P6_3/mmc), fcc Cu (space group Fm-3m) and trigonal Se (space group P3_121).", "Magnetism: no moments. No lower state came from starting with parallel spins.", "Band gap (r²SCAN): none, or under 0.05 eV, as the valence and conduction bands touch or nearly do. The density of states at the Fermi level, averaged over about 0.1 eV, is 0.03 per eV per atom.", "Band gap in r²SCAN, with spin–orbit coupling: none, or at most 0.04 eV. Without it there is none, as the valence and conduction bands touch. The coupling lowers the density of states at the Fermi level by 0.01 per eV per atom, to 0.02.", "In r²SCAN the coupling raises the formation energy by 0.007 eV per atom, to −0.296."]}, "run_times": {"this_calculation": ["r²SCAN single point, 6 runs (8 atoms): from 9 s (147 k-points, light settings) to 25 s (432 k-points) on 4 vCPUs, summing to 83 s.", "r²SCAN relaxation, 2 runs (8 atoms, 4 steps): 10 s (75 k-points) and 16 s (200 k-points) on 4 vCPUs (Intel Xeon).", "r²SCAN single point with band energies, 2 runs (8 atoms, 245 k-points): 18 s (bands at 3 k-points) and 39 s (bands at 105 k-points) on 4 vCPUs (Intel Xeon).", "r²SCAN single point with band energies (8 atoms, 245 k-points, bands at 336 k-points): 32 s on 16 vCPUs (AMD EPYC).", "r²SCAN single point with density of states (8 atoms, 5×5×5 k-mesh, 10×10×10 k-mesh for the density of states): 53 s on 4 vCPUs (Intel Xeon).", "r²SCAN+SOC single point with density of states (8 atoms, 5×5×5 k-mesh, 10×10×10 k-mesh for the density of states): 60 s on 16 vCPUs (AMD EPYC).", "r²SCAN+SOC single point with band energies (8 atoms, 5×5×5 k-mesh, bands at 10 k-points): 31 s on 16 vCPUs (Intel Xeon).", "Together these used 47 vCPU-minutes."]}}